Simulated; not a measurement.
{"material": "Cu₃Au(111) on YB₆(111) (calcium hexaboride structure)", "family": "metal films on borides", "design": {"metal": "Cu3Au(111)", "substrate": "YB6(111)"}, "interface": "Cu₃Au(111) on YB₆(111) (calcium hexaboride structure)", "metal_structure": "L1₂", "model": "A clean film on a clean face, at 0 K. It is strained to a common cell with at least six of its atoms to a layer, and never to a smaller one or a multiple of that, even where the two lattices match, so it usually meets the face at many different sites. The work of adhesion is the work to part them, or twice the metal's surface energy if that is less. The contact angle follows from it by the Young–Dupré equation.", "method": "r²SCAN+rVV10 with PAW at 450 eV, in the DFT code. The learned potential PET-MAD searched for the face's reconstruction and the film's placing, and DFT relaxed the lowest that it found, with the ceramic's lower half held and the film's outer layers rigid. There is no dipole correction. Each material's crystal and surface energy, and an insulator's band edges, were calculated once beforehand, and aren't among this design's timed runs.", "check_against_measurements": {"summary": "The work of adhesion was compared with published wetting, mostly read at second hand (Samsonov 1973, Passerone 2006 and 2007, and others). Nearly all is of liquid drops, whose works were divided by 0.78, the median ratio of the liquids' measured tensions to the calculated surface energies. On 18 pairs, changes were 1.21 J/m² off, against 1.36 for predicting none. All 18 were calculated to wet fully, though 13 were measured at over 90°, perhaps on oxidised faces. Each value is then twice the metal's surface energy, whatever the substrate. With one disputed pair, Cu on TiB₂, the method is no better than predicting no change. The height is unchecked. Those pairs are all on TiB₂, ZrB₂ and HfB₂, so the other borides are unchecked, as are films of Sb, Bi and compounds.", "properties": {"work of adhesion": {"bar": "missed, with an error in a change of 1.21 J/m² where at most 0.45 was allowed, and 55% of signs right where 80% were needed", "least_change_taken_as_resolved": "1.3 J/m²"}}}, "known_limit": "The work to part is the strained film's, while the metal's surface energy is the unstrained one. The contact angle, the cap on the work of adhesion and any interface energy therefore mix the two, and may be biased where the strain changes the film's area by over 5%, as it does in this cell. The size of that bias wasn't calculated.", "warnings": ["The film is perfectly ordered, and none of its elements is let gather at a face. Its contact angle is only formal."], "work_of_adhesion_J_per_m2": 1.84, "work_to_part_J_per_m2": 1.84, "work_to_part_before_sides_relax_J_per_m2": 2.72, "work_to_part_by_PET_MAD_J_per_m2": 1.48, "given_back_as_sides_relax_J_per_m2": {"film": 0.4, "ceramic": 0.49}, "contact_angle_degrees": 83, "metal_surface_energy_J_per_m2": 1.63, "ceramic_surface_energy_mean_of_both_faces_J_per_m2": 1.6, "first_layer_above_highest_ceramic_atom_angstrom": 1.74, "first_layer_to_nearest_ceramic_atom": {"Au–B": {"least_angstrom": 2.26, "mean_angstrom": 2.61, "film_atoms": 4, "film_atoms_near_the_least": 3, "near_means_within_angstrom": 0.35}, "Au–Y": {"least_angstrom": 2.98, "mean_angstrom": 3.8, "film_atoms": 4, "film_atoms_near_the_least": 1, "near_means_within_angstrom": 0.35}, "Cu–B": {"least_angstrom": 2.16, "mean_angstrom": 2.26, "film_atoms": 12, "film_atoms_near_the_least": 12, "near_means_within_angstrom": 0.35}, "Cu–Y": {"least_angstrom": 2.97, "mean_angstrom": 3.19, "film_atoms": 12, "film_atoms_near_the_least": 9, "near_means_within_angstrom": 0.35}}, "in_the_top_angstrom_of_a_cell_of_the_bare_face": "6 B and 1 Y", "area_angstrom2": 86.7, "film_principal_strains": [-0.0481, -0.0481], "angle_as_laid_between_film_shortest_in_plane_bond_and_face_shortest_repeat_degrees": 30.0, "k_mesh": [3, 3, 1], "crystals": ["YB₆ is indexed in Pm-3m, with a = 4.084 Å, as DFT relaxed it. It started from the Materials Project's entry mp-2203, which PET-MAD relaxed first.", "Cu₃Au is indexed in Pm-3m, with a = 3.716 Å, as DFT relaxed it. It started from the Crystallography Open Database's entry 9013496, which PET-MAD relaxed first."], "structure_relaxed_by_PET_MAD": {"cell_angstrom": [[-0.0, 10.005, 0.0], [-8.664, -5.002, 0.0], [0.0, 0.0, 27.641]], "elements": ["B", "B", "B", "B", "B", "B", "B", "B", "B", "Y", "Y", "Y", "B", "B", "B", "B", "B", "B", "B", "B", "B", "B", "B", "B", "B", "B", "B", "B", "B", "B", "Y", "Y", "Y", "B", "B", "B", "B", "B", "B", "B", "B", "B", "B", "B", "B", "B", "B", "B", "B", "B", "B", "Y", "Y", "Y", "B", "B", "B", "B", "B", "B", "B", "B", "B", "B", "B", "B", "B", "B", "B", "B", "B", "B", "Y", "Y", "Y", "B", "B", "B", "B", "B", "B", "B", "B", "B", "Cu", "Cu", "Cu", "Cu", "Cu", "Cu", "Cu", "Cu", "Cu", "Cu", "Cu", "Cu", "Au", "Au", "Au", "Au", "Cu", "Cu", "Cu", "Cu", "Cu", "Cu", "Cu", "Cu", "Cu", "Cu", "Cu", "Cu", "Au", "Au", "Au", "Au", "Cu", "Cu", "Cu", "Cu", "Cu", "Cu", "Cu", "Cu", "Cu", "Cu", "Cu", "Cu", "Au", "Au", "Au", "Au", "Cu", "Cu", "Cu", "Cu", "Cu", "Cu", "Cu", "Cu", "Cu", "Cu", "Cu", "Cu", "Au", "Au", "Au", "Au"], "positions_angstrom": [[-2.084, 4.54, 5.501], [-7.86, 4.54, 5.501], [-4.972, -0.463, 5.501], [-6.578, -0.464, 5.502], [-3.69, 4.538, 5.502], [-0.802, 9.541, 5.502], [-8.664, -4.075, 5.5], [-5.776, 0.928, 5.5], [-2.888, 5.93, 5.5], [-2.89, 1.671, 6.113], [-0.002, 6.673, 6.113], [-5.778, -3.331, 6.113], [-0.861, 3.833, 6.274], [-6.637, 3.833, 6.274], [-3.749, -1.17, 6.274], [-7.802, -1.17, 6.275], [-4.914, 3.832, 6.275], [-2.026, 8.835, 6.275], [0.0, 2.34, 6.273], [-5.776, 2.34, 6.273], [-2.888, 7.342, 6.273], [-7.795, -2.17, 7.724], [-4.907, 2.832, 7.724], [-2.019, 7.835, 7.724], [-0.87, 2.833, 7.724], [-6.646, 2.833, 7.724], [-3.758, -2.17, 7.724], [0.0, 4.338, 7.724], [-5.776, 4.338, 7.724], [-2.888, -0.664, 7.724], [-5.776, 0.007, 8.303], [-2.888, 5.01, 8.303], [-8.664, -4.995, 8.303], [-3.758, 2.17, 8.683], [-0.87, 7.172, 8.683], [-6.646, -2.833, 8.683], [-2.018, 2.17, 8.683], [-7.794, 2.17, 8.683], [-4.906, -2.833, 8.683], [-2.888, 0.663, 8.683], [0.0, 5.665, 8.683], [-5.776, 5.665, 8.683], [-2.015, 1.166, 10.102], [-7.79, 1.165, 10.102], [-4.902, 6.168, 10.102], [-3.758, 1.164, 10.102], [-0.872, 6.166, 10.102], [-6.645, -3.839, 10.103], [-2.888, 2.675, 10.102], [0.0, 7.68, 10.101], [-5.776, -2.327, 10.1], [-8.665, -1.624, 10.978], [-5.806, 3.319, 10.977], [-2.84, 8.32, 10.967], [-0.871, 0.513, 11.072], [-6.651, 0.506, 11.074], [-3.765, 5.505, 11.072], [-4.898, 0.5, 11.07], [-2.013, 5.508, 11.073], [-7.79, 5.515, 11.074], [-2.894, 3.992, 11.072], [0.001, 8.996, 11.072], [-5.772, -1.01, 11.068], [-1.995, 4.49, 12.504], [-7.776, 4.49, 12.505], [-4.878, -0.519, 12.485], [-6.662, -0.514, 12.505], [-3.782, 4.484, 12.491], [-0.889, 9.492, 12.506], [-0.001, 1.036, 12.491], [-5.775, 1.028, 12.504], [-2.887, 6.03, 12.505], [-2.888, 1.659, 12.778], [0.01, 6.672, 12.774], [-5.761, 6.676, 12.76], [-0.882, 3.815, 13.547], [-6.641, 3.865, 13.558], [-3.756, -1.166, 13.528], [-7.767, -1.189, 13.56], [-4.903, 3.83, 13.536], [-2.032, 8.863, 13.548], [-8.674, -2.67, 13.537], [-5.749, 2.331, 13.546], [-2.92, 7.323, 13.56], [-10.803, 12.875, 15.473], [-6.42, 15.332, 15.269], [-10.715, 7.877, 15.288], [-6.552, 10.483, 14.586], [-12.947, 11.775, 15.288], [-8.682, 14.088, 14.591], [-13.003, 6.78, 15.305], [-8.624, 9.209, 15.474], [-10.74, 10.444, 14.583], [-6.541, 12.925, 15.474], [-10.906, 5.35, 15.31], [-6.598, 7.902, 15.282], [-13.168, 4.272, 15.607], [-8.649, 6.462, 15.612], [-12.808, 9.274, 15.609], [-8.658, 11.669, 15.71], [-12.254, 5.414, 17.768], [-7.95, 7.925, 17.739], [-12.288, 10.423, 17.851], [-7.916, 12.918, 17.833], [-5.773, 9.143, 17.844], [-10.118, 6.678, 17.76], [-5.778, 14.151, 17.736], [-10.114, 11.684, 17.834], [-12.255, 2.916, 17.735], [-7.922, 5.424, 17.851], [-12.278, 7.9, 17.77], [-7.949, 10.396, 17.835], [-5.774, 11.628, 17.601], [-10.135, 9.185, 17.596], [-5.772, 6.662, 17.52], [-10.071, 4.178, 17.607], [-13.713, 2.913, 19.995], [-9.381, 5.414, 19.995], [-13.713, 7.915, 19.995], [-9.381, 10.416, 19.995], [-11.547, 4.164, 19.995], [-7.215, 6.665, 19.995], [-11.547, 9.166, 19.995], [-7.215, 11.667, 19.995], [-13.713, 5.414, 19.995], [-9.381, 7.916, 19.995], [-13.713, 10.417, 19.995], [-9.381, 12.918, 19.995], [-11.547, 11.667, 19.995], [-7.215, 14.168, 19.995], [-11.547, 6.665, 19.995], [-7.215, 9.166, 19.995], [-10.825, 12.918, 22.141], [-6.493, 15.419, 22.141], [-10.825, 7.915, 22.141], [-6.493, 10.416, 22.141], [-12.991, 11.667, 22.141], [-8.659, 14.168, 22.141], [-12.991, 6.665, 22.141], [-8.659, 9.166, 22.141], [-10.825, 10.416, 22.141], [-6.493, 12.918, 22.141], [-10.825, 5.414, 22.141], [-6.493, 7.915, 22.141], [-12.991, 4.164, 22.141], [-8.659, 6.665, 22.141], [-12.991, 9.166, 22.141], [-8.659, 11.667, 22.141]]}, "structure_relaxed_by_DFT": {"cell_angstrom": [[-0.0, 10.005, 0.0], [-8.664, -5.002, 0.0], [0.0, 0.0, 27.641]], "elements": ["B", "B", "B", "B", "B", "B", "B", "B", "B", "Y", "Y", "Y", "B", "B", "B", "B", "B", "B", "B", "B", "B", "B", "B", "B", "B", "B", "B", "B", "B", "B", "Y", "Y", "Y", "B", "B", "B", "B", "B", "B", "B", "B", "B", "B", "B", "B", "B", "B", "B", "B", "B", "B", "Y", "Y", "Y", "B", "B", "B", "B", "B", "B", "B", "B", "B", "B", "B", "B", "B", "B", "B", "B", "B", "B", "Y", "Y", "Y", "B", "B", "B", "B", "B", "B", "B", "B", "B", "Cu", "Cu", "Cu", "Cu", "Cu", "Cu", "Cu", "Cu", "Cu", "Cu", "Cu", "Cu", "Au", "Au", "Au", "Au", "Cu", "Cu", "Cu", "Cu", "Cu", "Cu", "Cu", "Cu", "Cu", "Cu", "Cu", "Cu", "Au", "Au", "Au", "Au", "Cu", "Cu", "Cu", "Cu", "Cu", "Cu", "Cu", "Cu", "Cu", "Cu", "Cu", "Cu", "Au", "Au", "Au", "Au", "Cu", "Cu", "Cu", "Cu", "Cu", "Cu", "Cu", "Cu", "Cu", "Cu", "Cu", "Cu", "Au", "Au", "Au", "Au"], "positions_angstrom": [[-2.084, 4.54, 5.501], [-7.86, 4.54, 5.501], [-4.972, -0.463, 5.501], [-6.578, -0.464, 5.502], [-3.69, 4.538, 5.502], [-0.802, 9.541, 5.502], [-8.664, -4.075, 5.5], [-5.776, 0.928, 5.5], [-2.888, 5.93, 5.5], [-2.89, 1.671, 6.113], [-0.002, 6.673, 6.113], [-5.778, -3.331, 6.113], [-0.861, 3.833, 6.274], [-6.637, 3.833, 6.274], [-3.749, -1.17, 6.274], [-7.802, -1.17, 6.275], [-4.914, 3.832, 6.275], [-2.026, 8.835, 6.275], [0.0, 2.34, 6.273], [-5.776, 2.34, 6.273], [-2.888, 7.342, 6.273], [-7.795, -2.17, 7.724], [-4.907, 2.832, 7.724], [-2.019, 7.835, 7.724], [-0.87, 2.833, 7.724], [-6.646, 2.833, 7.724], [-3.758, -2.17, 7.724], [0.0, 4.338, 7.724], [-5.776, 4.338, 7.724], [-2.888, -0.664, 7.724], [-5.776, 0.007, 8.303], [-2.888, 5.01, 8.303], [-8.664, -4.995, 8.303], [-3.758, 2.17, 8.683], [-0.87, 7.172, 8.683], [-6.646, -2.833, 8.683], [-2.018, 2.17, 8.683], [-7.794, 2.17, 8.683], [-4.906, -2.833, 8.683], [-2.888, 0.663, 8.683], [0.0, 5.665, 8.683], [-5.776, 5.665, 8.683], [-2.016, 1.164, 10.108], [-7.791, 1.163, 10.102], [-4.904, 6.166, 10.108], [-3.76, 1.164, 10.108], [-0.873, 6.166, 10.102], [-6.649, -3.837, 10.108], [-2.888, 2.674, 10.108], [0.001, 7.679, 10.101], [-5.776, -2.326, 10.107], [-8.667, -1.622, 10.876], [-5.811, 3.311, 10.874], [-2.843, 8.315, 10.86], [-0.875, 0.503, 11.078], [-6.651, 0.505, 11.067], [-3.761, 5.508, 11.08], [-4.904, 0.507, 11.077], [-2.013, 5.507, 11.067], [-7.789, 5.507, 11.08], [-2.886, 3.992, 11.079], [0.001, 8.995, 11.066], [-5.778, -1.008, 11.078], [-1.981, 4.498, 12.505], [-7.777, 4.47, 12.504], [-4.889, -0.51, 12.489], [-6.68, -0.502, 12.504], [-3.773, 4.49, 12.492], [-0.89, 9.471, 12.504], [-0.003, 1.023, 12.492], [-5.792, 1.038, 12.504], [-2.87, 6.037, 12.504], [-2.889, 1.658, 12.746], [0.001, 6.673, 12.689], [-5.77, 6.678, 12.714], [-0.88, 3.795, 13.532], [-6.625, 3.875, 13.546], [-3.755, -1.162, 13.508], [-7.77, -1.205, 13.546], [-4.905, 3.835, 13.513], [-2.05, 8.871, 13.53], [-8.671, -2.672, 13.512], [-5.732, 2.342, 13.531], [-2.933, 7.332, 13.545], [-10.811, 12.881, 15.487], [-6.431, 15.33, 15.288], [-10.723, 7.884, 15.32], [-6.551, 10.472, 14.565], [-12.942, 11.767, 15.297], [-8.679, 14.097, 14.567], [-13.015, 6.772, 15.326], [-8.632, 9.204, 15.489], [-10.753, 10.444, 14.566], [-6.538, 12.928, 15.49], [-10.904, 5.349, 15.332], [-6.603, 7.915, 15.297], [-13.155, 4.262, 15.603], [-8.657, 6.478, 15.604], [-12.826, 9.262, 15.605], [-8.66, 11.67, 15.67], [-12.253, 5.417, 17.737], [-7.957, 7.914, 17.738], [-12.284, 10.435, 17.803], [-7.91, 12.917, 17.788], [-5.782, 9.145, 17.8], [-10.117, 6.678, 17.733], [-5.762, 14.152, 17.736], [-10.119, 11.691, 17.786], [-12.263, 2.929, 17.736], [-7.916, 5.415, 17.801], [-12.276, 7.897, 17.735], [-7.953, 10.392, 17.786], [-5.778, 11.628, 17.612], [-10.136, 9.189, 17.612], [-5.773, 6.664, 17.532], [-10.068, 4.178, 17.614], [-13.714, 2.912, 19.951], [-9.382, 5.414, 19.951], [-13.714, 7.915, 19.951], [-9.382, 10.416, 19.951], [-11.548, 4.163, 19.951], [-7.216, 6.664, 19.951], [-11.548, 9.165, 19.951], [-7.216, 11.666, 19.951], [-13.714, 5.414, 19.951], [-9.382, 7.915, 19.951], [-13.714, 10.416, 19.951], [-9.382, 12.917, 19.951], [-11.548, 11.666, 19.951], [-7.216, 14.168, 19.951], [-11.548, 6.664, 19.951], [-7.216, 9.165, 19.951], [-10.826, 12.917, 22.096], [-6.494, 15.418, 22.096], [-10.826, 7.915, 22.096], [-6.494, 10.416, 22.096], [-12.992, 11.666, 22.096], [-8.66, 14.168, 22.096], [-12.992, 6.664, 22.096], [-8.66, 9.165, 22.096], [-10.826, 10.416, 22.096], [-6.494, 12.917, 22.096], [-10.826, 5.414, 22.096], [-6.494, 7.915, 22.096], [-12.992, 4.163, 22.096], [-8.66, 6.664, 22.096], [-12.992, 9.165, 22.096], [-8.66, 11.666, 22.096]]}, "notes_on_the_results": {"warnings": ["The ceramic's top, from which the height is taken, is at its highest B, and 0.26 Å above the bare face's. Of the atoms in its outer 1 Å, 9 of 18 B have risen by 0.22 to 0.26 Å. The rest have kept their heights within 0.1 Å."]}, "run_times": ["search of a film's placings with PET-MAD (148 atoms): 175 s on 16 vCPUs (AMD EPYC).", "r²SCAN+rVV10 relaxation of a slab, 5 runs (64 to 148 atoms): 51 to 804 s each on 16 vCPUs (AMD EPYC, Intel Xeon)."]}